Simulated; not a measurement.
{"formula": "CaAu4Cd2", "space_group": "I4/mmm", "property": "electron–phonon coupling and superconductivity", "method": {"name": "Harmonic phonons and their coupling to the electrons by linear response in PBEsol, with spin–orbit coupling, and then the isotropic Eliashberg equations, with an assumed μ* of 0.13, the conventional value (arXiv:cond-mat/9604124), which we take at the phonons' root mean square energy", "program": "dft", "known_error": "In our tests on 11 heavy superconductors it gave 0.4 to 3.4 times the measured transition temperatures, and typically 0.8 times."}, "notes": ["The mesh of phonons stands for a supercell 16 Å wide. The electrons' smearing of 0.4 eV, with which the phonons were calculated, can hide a weak charge-density wave. For the sums over the Fermi surface, the phonons and their coupling were interpolated onto a much denser mesh.", "A transition temperature of zero means that none was found down to 0.1 K.", "It's in PBEsol since we don't run r²SCAN's linear response with spin–orbit coupling."], "caution": "Some of these results are doubtful; see the notes after them.", "structure": {"cell": {"a": 7.153, "c": 5.556}, "sites": [["Ca", "2a", 0, 0, 0], ["Au", "8h", 0.3032, 0.3032, 0], ["Cd", "4d", 0, 0.5, 0.25]], "relaxed_in": "r²SCAN", "starting_structure": "a calculated one from the Materials Project"}, "values": {"electron_phonon_coupling_lambda": 0.29, "lambda_by_the_element_that_moves": {"Ca": 0.03, "Au": 0.2, "Cd": 0.06}, "three_lowest_branches_share_of_lambda_percent": 27, "most_strongly_coupled_share_of_the_zone_that_gives_half_of_lambda_percent": 45, "superconducting_temperature_K": 0.0, "superconducting_temperature_at_other_mu_star_K": {"0.10": 0, "0.16": 0}, "superconducting_temperature_anisotropic_K": 0.0, "sommerfeld_coefficient_with_phonon_enhancement_mJ_per_K2_per_mol_of_formula_units": 6.6, "states_of_both_spins_at_fermi_level_per_eV_per_atom": 0.31, "plasma_energy_eV": 5.2, "root_mean_square_fermi_speed_1e6_m_per_s": 0.81, "coupling_weighted_logarithmic_mean_phonon_energy_meV": 8.3, "coupling_weighted_root_mean_square_phonon_energy_meV": 11, "lambda_times_mean_square_phonon_energy_meV2": 33, "phonon_energy_below_which_half_of_lambda_lies_meV": 7.7, "highest_phonon_energy_meV": 26}, "ground_state": {"method": "r²SCAN", "program": "dft", "energy_above_hull_meV_per_atom": 0, "magnetic_order": "none"}, "notes_on_the_results": {"notes": ["The values aren't for the structure given, but for the one to which it relaxes again in PBEsol without spin–orbit coupling, where its volume is 2.8% smaller.", "With an eighth of the points on the mesh for the Fermi surface, λ comes out within 1%. The full mesh's density of states is within 3% of the converged one. The phonons' own mesh wasn't refined. The phonons were calculated directly at none of the wavevectors that would double the primitive cell, so an instability there could be missed."]}, "run_times": {"this_property": ["PBEsol single point, 2 runs (7 atoms): 8 s (4×4×4 k-mesh) and 21 s (9×9×9 k-mesh) on 4 vCPUs.", "PBEsol relaxation (7 atoms, 256 k-points, 5 steps): 17 s on 4 vCPUs (AMD EPYC 7R32).", "PBEsol+SOC DFPT electron–phonon coupling with its ground state, Boltzmann resistivity and Eliashberg equations (7 atoms, 6×6×6 k-mesh, 3×3×3 q-mesh, 16×16×16 fine k- and q-mesh): 29 min on 60 vCPUs (Intel Xeon).", "Together these used 30 vCPU-hours."]}}